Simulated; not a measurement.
{"formula": "K2U2TiTe6", "space_group": "C2/m", "property": "relaxed structure and formation energy", "method": {"name": "r²SCAN+rVV10", "program": "dft", "known_error": "On compounds of Pa to Cm in our tests, with or without rVV10, it missed over 50 measured formation enthalpies by 0.07 to 0.08 eV per atom and 147 volumes by 2.2% on average. Its competing phases and elements may have used any of our builds. Put on one zero, their energies agreed within 0.13 meV per atom in nine of ten, but about one magnetic run in fifty ended in another state."}, "notes": ["A learned potential took the relaxation's first steps, and DFT finished it. No distortion of lower symmetry was looked for, except any that an order of spins or orbitals brings, so the crystal may be unstable against one.", "The values with spin–orbit coupling rest on a further run, with no atom moved and the spins started along c. All the others leave it out. With Pa to Cm we haven't tested the coupling's effect on the formation energy against measurement, and it can differ much between functionals and between programs.", "The hull is built from a list of measured and predicted phases of these elements, in the same method. Most of those were relaxed by a learned potential and then loosely by DFT, which in a few left the potential's cell as it was.", "In our tests the cohesive energies of 22 transition metals missed by 0.4 eV per atom on average, and a compound carries its elements' errors in proportion.", "In our tests the cohesive energies of Th to Cm missed by up to 1 eV per atom.", "The states at the Fermi level are averaged over about 0.1 eV.", "A label such as Te1 counts that element's sites, in the structure's order.", "The formation energy is relative to bcc K, α-U, ω-Ti (lower in r²SCAN+rVV10 than its usual form) and trigonal Te.", "Our list of phases has no other structure of this formula, so none was compared.", "A partly filled 5f shell has several states in r²SCAN, and a calculation can end in one that is up to 0.1 eV per atom above the lowest, with another gap and another ranking of the magnetic orders. In our tests, r²SCAN's volumes for metals with moments on uranium ran from 4% too small to 7% too large.", "The moments on uranium are the spins alone, without the orbital moment, which opposes the spin and is usually as large or larger. The real moments on uranium, and their order, may be quite different, and in many such metals they vanish.", "Uranium has no stable isotope, so this crystal is radioactive.", "DFT can miss strong correlation in the 5f bands of uranium, so the real states at the Fermi level may be quite different.", "r²SCAN+rVV10 can give a metal moments that are too large, or that the real one lacks, and can choose the wrong order."], "caution": "Some of these results are doubtful; see the notes after them.", "values": {"formation_energy_eV_per_atom": -1.087, "energy_above_hull_meV_per_atom": 48, "cohesive_energy_eV_per_atom": 4.16, "band_gap_eV": 0.0, "states_at_fermi_level_per_eV_per_atom": 0.32, "unenhanced_sommerfeld_coefficient_mJ_per_K2_per_mol_of_atoms": 0.76, "density_g_per_cm3": 5.71, "volume_Å3_per_atom": 36.17, "magnetic_order": "ferromagnetic", "kind_of_order_is_decided_in_this_method": false, "net_moment_μB_per_formula_unit": 6.0, "formation_energy_with_spin_orbit_eV_per_atom": -1.078, "band_gap_with_spin_orbit_eV": 0.0, "states_at_fermi_level_with_spin_orbit_per_eV_per_atom": 0.39, "dimensions_of_bonding": 3, "is_polar": false, "nearest_neighbours_Å": {"Ti–Te": 2.89, "U–Te": 3.09, "K–Te": 3.46}, "neighbours": {"K": "6 Te (2 at 3.46, 2 at 3.48 and 2 at 3.50 Å) [KTe₆ octahedron, angles 71 to 106°]", "U": "6 Te (2 at 3.09 and 4 at 3.10 Å) [UTe₆ octahedron, angles 84 to 93°]", "Ti": "6 Te (4 at 2.89 and 2 at 2.90 Å) [TiTe₆ octahedron, angles 86 to 94°]", "Te1": "1 Ti at 2.90 Å, 2 U at 3.09 Å and 2 K at 3.46 Å", "Te2": "1 Ti at 2.89 Å, 2 U at 3.10 Å and 2 K at 3.48 and 3.50 Å"}, "lowest_mixture_of_other_formulas": [{"formula": "KUTe2", "space_group": "R-3m", "share_of_atoms": 0.727, "formation_energy_eV_per_atom": -1.249, "structure_is_from": "Alexandria"}, {"formula": "TiTe2", "space_group": "P-3m1", "share_of_atoms": 0.273, "formation_energy_eV_per_atom": -0.83, "structure_is_from": "the Materials Project"}], "energy_above_that_mixture_meV_per_atom": 48}, "structure": {"cell": {"a": 7.467, "b": 12.811, "c": 8.723, "beta": 107.49}, "sites": [["K", "4g", 0, 0.1737, 0], ["U", "4h", 0, 0.3316, 0.5], ["Ti", "2c", 0, 0, 0.5], ["Te", "4i", 0.2403, 0, 0.294], ["Te", "8j", 0.232, 0.1542, 0.7097]], "relaxed_in": "r²SCAN+rVV10", "before_relaxation": {"source": "a calculated one from the Alexandria database", "space_group": "C2/m", "cell": {"a": 7.386, "b": 12.727, "c": 8.942, "beta": 106.88}, "sites": [["K", "4g", 0, 0.1721, 0], ["U", "4h", 0, 0.3317, 0.5], ["Ti", "2c", 0, 0, 0.5], ["Te", "4i", 0.2448, 0, 0.2982], ["Te", "8j", 0.2312, 0.1554, 0.7046]]}}, "notes_on_the_results": {"notes": ["Through its 6 Te, U shares edges with 3 U and 3 Ti. Through its 6 Te, Ti shares edges with 6 U. That count leaves out K.", "The magnetic order is undecided, since the lowest states are too close to rank with confidence."]}, "run_times": {"relaxation_and_ground_state": ["The learned potential PET-OMat, first guess at the structure, which DFT may not use (11 atoms): 12 s on 4 vCPUs (AMD EPYC).", "r²SCAN+rVV10 single point (11 atoms, 24 k-points, spin-polarised): 2.5 min on 4 vCPUs (Intel Xeon).", "r²SCAN+rVV10 single point, 11 runs (spin-polarised, light settings): from 44 s (11 atoms, 100 k-points) to 33 min (22 atoms, 50 k-points) on 16 vCPUs (Intel Xeon), summing to 53 min.", "r²SCAN+rVV10 relaxation, 4 runs (spin-polarised): from 4.4 min (22 atoms, 144 k-points, 4 steps) to 9.8 min (11 atoms, 288 k-points, 4 steps) on 16 vCPUs, summing to 26 min.", "r²SCAN+rVV10 relaxation, 2 runs (22 atoms, spin-polarised): 43 min (24 k-points, 10 steps) and 57 min (144 k-points, 2 steps) on 32 vCPUs (Intel Xeon).", "r²SCAN+rVV10 single point, 7 runs: from 5 s (11 atoms, 100 k-points, light settings) to 9.2 min (44 atoms, 72 k-points, spin-polarised) on 16 vCPUs, summing to 14 min.", "r²SCAN+rVV10 relaxation, with its SCF unconverged, 3 runs (spin-polarised): from 3.6 min (22 atoms, 24 k-points) to 55 min (22 atoms, 144 k-points) on 16 vCPUs (Intel Xeon), summing to 77 min.", "r²SCAN+rVV10 relaxation, unfinished (44 atoms, 12 k-points, spin-polarised): 5.0 h on 32 vCPUs (Intel Xeon).", "r²SCAN+rVV10 single point with band energies, 2 runs (11 atoms, 288 k-points, spin-polarised): 2.6 min (bands at 20 k-points) and 4.1 min (bands at 196 k-points) on 16 vCPUs (Intel Xeon).", "r²SCAN+rVV10 single point with density of states (11 atoms, 48 k-points, 384-point k-mesh for the density of states, spin-polarised): 31 s on 16 vCPUs (AMD EPYC).", "r²SCAN+rVV10+SOC single point with density of states (11 atoms, 48 k-points, 384-point k-mesh for the density of states): 8.4 min on 16 vCPUs (Intel Xeon).", "Together these used 263 vCPU-hours."]}}